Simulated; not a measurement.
{"formula": "Zn6Ga12Sn", "space_group": "R-3m", "property": "Mössbauer parameters", "of": {"nucleus": "119Sn"}, "method": {"name": "r²SCAN", "program": "dft", "known_error": "In our tests its isomer shifts missed 27 measured ones by 0.12 mm/s on average, and its splittings were typically a quarter off, and too large for tin(II)."}, "notes": ["The parameters are for atoms at rest. Velocities are for the γ ray of 23.87 keV. The splitting has the sign of eQVzz, for the excited level's tabulated quadrupole moment Q of −132 mb (Stone, IAEA, INDC(NDS)-0833, 2021).", "The isomer shift is against CaSnO₃ or SnO₂, from the density at the nucleus by a straight line that is fitted to the measured shifts of 27 sites. How well it ranks similar crystals hasn't been tested.", "Spin–orbit coupling is left out, which can move the gradients at and beside Sn. In our tests it moved some heavy elements' by next to nothing, and Bi's in Bi₂Se₃ by over half.", "The remaining notes are on the crystal's structure and ground state.", "r²SCAN puts grey tin, the reference for Sn, about 0.1 eV per atom too far below white tin, the metal (against the real difference in Mehl et al., arXiv:2010.07168). So a metal's formation energy can be about 0.1 eV too high for each Sn atom, as our fit to measured intermetallics also finds, with a wide scatter. That changes its energy above the hull only where elemental Sn is a competing phase."], "caution": "Some of these results are doubtful; see the notes after them.", "values": {"sites": {"Sn": {"isomer_shift_mm_per_s": 2.1, "quadrupole_splitting_mm_per_s": 0.05}}}, "structure": {"cell": {"a": 12.301, "c": 7.864}, "sites": [["Zn", "18h", 0.1197, 0.8803, 0.0715], ["Ga", "18f", 0.3812, 0, 0], ["Ga", "18h", 0.095, 0.905, 0.7426], ["Sn", "3b", 0, 0, 0.5]], "relaxed_in": "r²SCAN", "starting_structure": "a calculated one from the Alexandria database"}, "ground_state": {"method": "r²SCAN", "program": "dft", "energy_above_hull_meV_per_atom": 99, "magnetic_order": "none"}, "notes_on_the_results": {"notes": ["At Sn, a coarser mesh of k-points changes the quadrupole splitting by 0.02 mm/s.", "So its gradient, in 10²¹ V/m², isn't given as a value: Vzz = −0.63 along c and η = 0.", "By Löwdin's projections, Sn's valence shell holds 1.27 s and 2.51 p electrons, of which the p orbital along the axis of Vzz holds 0.84 electrons, and the two across it 0.83 each on average. These counts move charge from anions to cations, so they compare only between sites with like neighbours, and to about 0.03 electron. In our tests an imbalance of under 0.2 electron followed the gradient poorly. In a few test crystals an s electron was worth about +3.6 mm/s of shift, and a p electron −0.4."]}, "run_times": {"this_property": ["r²SCAN single point with electric field gradients, 2 runs (19 atoms): 20 s (256 k-points) and 57 s (9×9×9 k-mesh) on 16 vCPUs (Intel Xeon).", "r²SCAN single point (19 atoms, 256 k-points): 34 s on 16 vCPUs (Intel Xeon).", "Together these used 30 vCPU-minutes."]}}